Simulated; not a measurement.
{"formula": "YPd2Ga3", "space_group": "Cmcm", "property": "relaxed structure and formation energy", "method": {"name": "r²SCAN", "program": "dft", "known_error": "On alloys and other crystals with few anions or none in our tests, it missed measured formation enthalpies by 0.05 eV per atom and volumes by 1.5% on average. Its competing phases and elements may have used any of our builds. Put on one zero, their energies agreed within 0.13 meV per atom in nine of ten, but about one magnetic run in fifty ended in another state."}, "notes": ["A learned potential took the relaxation's first steps, and DFT finished it. No distortion of lower symmetry was looked for, except any that an order of spins or orbitals brings, so the crystal may be unstable against one.", "The hull is built from a list of measured and predicted phases of these elements, in the same method. Most of those were relaxed by a learned potential and then loosely by DFT, which in a few left the potential's cell as it was.", "In our tests the cohesive energies of 22 transition metals missed by 0.4 eV per atom on average, and a compound carries its elements' errors in proportion.", "The states at the Fermi level are averaged over about 0.1 eV.", "A label such as Ga1 counts that element's sites, in the structure's order.", "The formation energy is relative to hcp Y (ferromagnetic in r²SCAN, unlike the real metal; the moments lower that metal by about 40 meV per Y atom), fcc Pd (ferromagnetic in r²SCAN, unlike the real metal; the moments lower that metal by about 10 meV per Pd atom) and α-Ga."], "caution": "Some of these results are doubtful; see the notes after them.", "structure": {"cell": {"a": 9.379, "b": 8, "c": 5.671}, "sites": [["Y", "4c", 0, 0.156, 0.25], ["Pd", "8e", 0.2754, 0, 0], ["Ga", "4c", 0, 0.5271, 0.25], ["Ga", "8g", 0.1538, 0.7859, 0.25]], "relaxed_in": "r²SCAN", "before_relaxation": {"source": "a calculated one from the Alexandria database", "space_group": "Cmcm", "cell": {"a": 9.44, "b": 8.124, "c": 5.686}, "sites": [["Y", "4c", 0, 0.1527, 0.25], ["Pd", "8e", 0.2725, 0, 0], ["Ga", "4c", 0, 0.5214, 0.25], ["Ga", "8g", 0.1532, 0.7828, 0.25]]}}, "values": {"formation_energy_eV_per_atom": -0.707, "energy_above_hull_meV_per_atom": 85, "cohesive_energy_eV_per_atom": 4.18, "band_gap_eV": 0.0, "states_at_fermi_level_per_eV_per_atom": 0.51, "unenhanced_sommerfeld_coefficient_mJ_per_K2_per_mol_of_atoms": 1.19, "density_g_per_cm3": 7.98, "volume_Å3_per_atom": 17.73, "magnetic_order": "none", "dimensions_of_bonding": 3, "is_polar": false, "nearest_neighbours_Å": {"Pd–Ga": 2.5, "Ga–Ga": 2.52, "Y–Ga": 2.97}, "neighbours": {"Y": "9 Ga at 2.97 to 3.41 Å and 4 Pd at 3.20 Å", "Pd": "6 Ga (2 at 2.50, 2 at 2.55 and 2 at 2.77 Å), 2 Pd at 2.84 Å and 2 Y at 3.20 Å", "Ga1": "4 Ga (2 at 2.52 and 2 at 2.87 Å), 4 Pd at 2.55 Å and 1 Y at 2.97 Å", "Ga2": "4 Pd (2 at 2.50 and 2 at 2.77 Å), 2 Ga at 2.52 and 2.89 Å and 4 Y (2 at 3.22, 1 at 3.29 and 1 at 3.41 Å)"}, "shortest_distances_of_other_pairs_Å": {"Y–Y": 3.78}, "lowest_mixture_of_other_formulas": [{"formula": "Y2Pd3Ga5", "space_group": "Ibam", "share_of_atoms": 0.833, "formation_energy_eV_per_atom": -0.82, "structure_is_from": "Alexandria"}, {"formula": "PdGa", "space_group": "P2_13", "share_of_atoms": 0.167, "formation_energy_eV_per_atom": -0.656, "structure_is_from": "the Materials Project"}], "energy_above_that_mixture_meV_per_atom": 85}, "notes_on_the_results": {"notes": ["Another structure of this formula, one built by analogy with a form of CePd₂Ga₃, in space group P6/mmm, lies 78 meV per atom below the crystal. That structure has a formation energy of −0.785 eV per atom and 17.2 Å³ per atom, and is listed with 6 atoms in its primitive cell. On its own mesh of k-points, that structure's gap is zero in r²SCAN.", "No lower state came from starting with parallel or opposed spins."]}, "run_times": {"relaxation_and_ground_state": ["The learned potential PET-MAD, first guess at the structure, which DFT may not use (12 atoms): 10 s on 4 vCPUs (AMD EPYC).", "r²SCAN single point, 8 runs (12 atoms): from 11 s (160 k-points, light settings) to 28 s (150 k-points, spin-polarised, light settings) on 4 vCPUs (Intel Xeon), summing to 2.6 min.", "r²SCAN single point, 5 runs: from 8 s (12 atoms, 420 k-points) to 78 s (24 atoms, 80 k-points, spin-polarised, light settings) on 16 vCPUs (Intel Xeon), summing to 3.0 min.", "r²SCAN relaxation, 2 runs (12 atoms): 7 s (180 k-points, 5 steps) and 16 s (420 k-points, 4 steps) on 16 vCPUs (Intel Xeon).", "r²SCAN single point with band energies (12 atoms, 200 k-points, bands at 168 k-points): 19 s on 16 vCPUs (Intel Xeon).", "Together these used 71 vCPU-minutes."]}}